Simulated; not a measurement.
{"formula": "LaNiPdSb2", "space_group": "P4/nmm", "property": "relaxed structure and formation energy", "method": {"name": "r²SCAN", "program": "dft", "known_error": "On compounds other than oxides and halides in our tests, it missed measured formation enthalpies by 0.06 eV per atom and volumes by 1.6% on average. Its competing phases and elements may have used any of our builds. Put on one zero, their energies agreed within 0.13 meV per atom in nine of ten, but about one magnetic run in fifty ended in another state."}, "notes": ["A learned potential took the relaxation's first steps, and DFT finished it. No distortion of lower symmetry was looked for, except any that an order of spins or orbitals brings, so the crystal may be unstable against one.", "The values with spin–orbit coupling rest on a further run, with no atom moved. All the others leave it out.", "The hull is built from a list of measured and predicted phases of these elements, in the same method. Most of those were relaxed by a learned potential and then loosely by DFT, which in a few left the potential's cell as it was.", "In our tests the cohesive energies of 22 transition metals missed by 0.4 eV per atom on average, and a compound carries its elements' errors in proportion.", "The states at the Fermi level are averaged over about 0.1 eV.", "A label such as Sb1 counts that element's sites, in the structure's order."], "structure": {"origin_choice": 2, "cell": {"a": 4.544, "c": 10.541}, "sites": [["La", "2c", 0.25, 0.25, 0.2283], ["Ni", "2a", 0.75, 0.25, 0], ["Pd", "2c", 0.25, 0.25, 0.6373], ["Sb", "2b", 0.75, 0.25, 0.5], ["Sb", "2c", 0.25, 0.25, 0.8867]], "relaxed_in": "r²SCAN", "before_relaxation": {"source": "a calculated one from the Open Quantum Materials Database", "space_group": "P4/nmm", "origin_choice": 2, "cell": {"a": 4.56, "c": 10.551}, "sites": [["La", "2c", 0.25, 0.25, 0.2288], ["Ni", "2a", 0.75, 0.25, 0], ["Pd", "2c", 0.25, 0.25, 0.6372], ["Sb", "2b", 0.75, 0.25, 0.5], ["Sb", "2c", 0.25, 0.25, 0.8862]]}}, "values": {"formation_energy_eV_per_atom": -0.819, "energy_above_hull_meV_per_atom": 61, "cohesive_energy_eV_per_atom": 4.37, "band_gap_eV": 0.0, "states_at_fermi_level_per_eV_per_atom": 0.45, "unenhanced_sommerfeld_coefficient_mJ_per_K2_per_mol_of_atoms": 1.05, "density_g_per_cm3": 8.36, "volume_Å3_per_atom": 21.76, "magnetic_order": "none", "formation_energy_with_spin_orbit_eV_per_atom": -0.815, "band_gap_with_spin_orbit_eV": 0.0, "states_at_fermi_level_with_spin_orbit_per_eV_per_atom": 0.45, "dimensions_of_bonding": 3, "is_polar": false, "nearest_neighbours_Å": {"Ni–Sb": 2.57, "Pd–Sb": 2.63, "La–Ni": 3.31}, "neighbours": {"La": "4 Ni at 3.31 Å, 9 Sb (4 at 3.43, 1 at 3.60 and 4 at 3.66 Å) and 4 Pd at 3.51 Å", "Ni": "4 Sb at 2.57 Å, 4 Ni at 3.21 Å and 4 La at 3.31 Å", "Pd": "5 Sb (1 at 2.63 and 4 at 2.69 Å) and 4 La at 3.51 Å", "Sb1": "4 Pd at 2.69 Å, 4 Sb at 3.21 Å and 4 La at 3.66 Å [distorted cuboctahedron]", "Sb2": "4 Ni at 2.57 Å, 1 Pd at 2.63 Å and 5 La (4 at 3.43 and 1 at 3.60 Å)"}, "lowest_mixture_of_other_formulas": [{"formula": "LaPdSb", "space_group": "P6_3/mmc", "share_of_atoms": 0.6, "formation_energy_eV_per_atom": -1.268, "structure_is_from": "the Materials Project"}, {"formula": "NiSb", "space_group": "P6_3/mmc", "share_of_atoms": 0.4, "formation_energy_eV_per_atom": -0.255, "structure_is_from": "the Materials Project"}], "energy_above_that_mixture_meV_per_atom": 44}, "notes_on_the_results": {"notes": ["The formation energy is relative to double hcp La, ferromagnetic fcc Ni, fcc Pd (ferromagnetic in r²SCAN, unlike the real metal; the moments lower that metal by about 10 meV per Pd atom) and rhombohedral Sb.", "The crystal lies 61 meV per atom above another structure of this formula, one from OQMD in space group P4/nmm too but with its atoms arranged differently. That structure has a formation energy of −0.879 eV per atom and 21.4 Å³ per atom, and is listed with 10 atoms in its primitive cell. On its own mesh of k-points, that structure's gap is zero in r²SCAN.", "No lower state came from starting with parallel or opposed spins."]}, "run_times": {"relaxation_and_ground_state": ["The learned potential PET-OMat, first guess at the structure, which DFT may not use (10 atoms): 8 s on 4 vCPUs (AMD EPYC).", "r²SCAN single point, 8 runs: from 12 s (10 atoms, 144 k-points, light settings) to 40 s (20 atoms, 72 k-points, spin-polarised, light settings) on 4 vCPUs (Intel Xeon), summing to 3.1 min.", "r²SCAN single point, 2 runs (20 atoms, 72 k-points, spin-polarised, light settings): 25 to 29 s each on 16 vCPUs (Intel Xeon).", "r²SCAN relaxation (10 atoms, 192 k-points, 5 steps): 11 s on 16 vCPUs (Intel Xeon).", "r²SCAN single point with band energies (10 atoms, 196 k-points, bands at 121 k-points): 14 s on 16 vCPUs (Intel Xeon).", "r²SCAN single point with density of states (10 atoms, 147 k-points, 1,176-point k-mesh for the density of states): 25 s on 16 vCPUs (Intel Xeon).", "r²SCAN+SOC single point with density of states (10 atoms, 147 k-points, 1,176-point k-mesh for the density of states): 43 s on 16 vCPUs (Intel Xeon).", "Together these used 52 vCPU-minutes."]}}